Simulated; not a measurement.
{"formula": "CdRhF5", "space_group": "C2/c", "property": "band gap", "method": {"name": "HSE06, without phonons or spin–orbit coupling, but for the values that name the coupling", "program": "dft", "known_error": "In our tests on 13 compounds of Ru, Rh or Os without moments, to which it gave under 2.3 eV, HSE06's gap was always wider than the measured one, by 0.35 eV on average."}, "notes": ["If this gap lies between the filled and the empty d levels of Rh, excitations within that shell can absorb light far below it.", "Coordinates of k are in the reciprocal axes of the conventional cell."], "values": {"band_gap_eV": 3.16, "gap_type": "direct", "valence_top_at": "zone-boundary point k = (1, 0, 0)", "conduction_bottom_at": "zone-boundary point k = (1, 0, 0)", "least_direct_gap_eV": 3.16, "band_gap_with_spin_orbit_eV": 3.15}, "structure": {"cell": {"a": 8.904, "b": 6.528, "c": 7.538, "beta": 113.87}, "sites": [["Cd", "4e", 0, 0.4622, 0.25], ["Rh", "4a", 0, 0, 0], ["F", "4e", 0, 0.0958, 0.25], ["F", "8f", 0.0297, 0.299, 0.9793], ["F", "8f", 0.2365, 0.0543, 0.6305]], "relaxed_in": "r²SCAN", "starting_structure": "a calculated one from the Alexandria database"}, "ground_state": {"method": "r²SCAN", "program": "dft", "energy_above_hull_meV_per_atom": 51, "band_gap_eV": 1.31, "magnetic_order": "none"}, "notes_on_the_results": {"notes": ["The gap with spin–orbit coupling is HSE06's, less the 0.01 eV that the coupling takes from the gap in r²SCAN on this structure."]}, "run_times": {"this_property": ["HSE06 single point with band energies (14 atoms, 75 k-points, bands at 9 k-points): 21 s on 16 vCPUs (Intel Xeon).", "r²SCAN+SOC single point with band energies (14 atoms, 48 k-points, with a search for the band edges over many further k-points): 17 s on 16 vCPUs (Intel Xeon).", "Together these used 10 vCPU-minutes.", "Of these, the runs added for a study of the band edges with spin–orbit coupling (methods run: r²SCAN+SOC) used 4.5 vCPU-minutes.", "A calculation may also rest on runs that weren't added for it."]}}